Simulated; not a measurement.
{"formula": "Cu6SnWS8", "space_group": "F-43m", "property": "Bader charges", "method": {"name": "r²SCAN, with Bader's analysis of the density", "program": "our DFT code", "known_error": "In our tests on over 100 crystals, our DFT code's and VASP's mean charges of an element differed by 0.01 e in the median, and by about 0.3 e at most, in perchlorates, where our DFT code's match a calculation with all the electrons."}, "notes": ["Sites are numbered by element in the order of the structure's list, and are given only where an element's atoms differ by 0.05 e or more.", "A Bader charge is not an oxidation state: in a salt it's usually smaller, and in an alloy it also counts how the atoms share the space.", "Our own script averages the atoms' charges, and gives any maximum of the density on a bond between two like atoms of a non-metal or metalloid to those atoms.", "The values leave out spin–orbit coupling.", "The remaining notes are on the crystal's structure and ground state.", "r²SCAN puts Cu's and Ag's filled d levels too high, so such a compound's gap is typically 0.6 to 1.1 eV too narrow, and can close."], "caution": "The crystal's structure or ground state is in some doubt; see the notes after the results.", "structure": {"cell": {"a": 10.808}, "sites": [["Cu", "24f", 0.2515, 0, 0], ["Sn", "4c", 0.25, 0.25, 0.25], ["W", "4a", 0, 0, 0], ["S", "16e", 0.3803, 0.3803, 0.3803], ["S", "16e", 0.8795, 0.8795, 0.8795]], "relaxed_in": "r²SCAN", "starting_structure": "a calculated one from the Materials Cloud three-dimensional crystals database, as copied in the data set Massive Atomic Diversity"}, "values": {"mean_charges_e": {"Cu": 0.54, "Sn": 1.53, "W": 1.54, "S": -0.79}, "charges_of_unlike_sites_e": {"S1": -0.87, "S2": -0.71}, "mean_basin_volumes_Å3": {"Cu": 13.6, "Sn": 18.3, "W": 13.6, "S": 25.2}}, "ground_state": {"method": "r²SCAN", "program": "our DFT code", "energy_above_hull_meV_per_atom": 0, "magnetic_order": "none"}, "notes_on_the_results": {"notes": ["The remaining notes are on the crystal's structure and ground state.", "Learned potentials relaxed some other structures of this formula and put them higher, and DFT didn't calculate them, so one may still be lower."]}, "run_times": {"this_property": ["Our DFT code, r²SCAN single point with Bader charges (16 atoms, 5×5×5 k-mesh): 25 s on 4 vCPUs (AMD EPYC)."]}}